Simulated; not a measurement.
{"formula": "ScAs", "space_group": "Fm-3m", "property": "surface energy and work function", "of": {"face": "(1 1 1)", "termination": "half a plane of Sc, with As at 1.58 Å beneath it as cut"}, "method": {"name": "r²SCAN on a slab", "program": "dft", "known_error": "In our r²SCAN tests, work functions were 0.2 eV too low on average and up to 0.7 (37 faces of 16 crystals), and five elements' mean surface energies within 21% of measurement; compounds' are untested."}, "notes": ["The surface stress is rough: in our test on one face of a metal, it went from 0.8 to 1.9 N/m with the mesh and the thickness.", "The cut leaves half of one plane on each side, and a face that ends in a whole plane can have very different values.", "The cut breaks 23.1 Sc–As (2.74 Å) bonds per nm², for the two new faces together.", "The slab is bare and stoichiometric. A learned potential (PET-OMat) chose its cut and starting positions, from which r²SCAN relaxed it. A reconstruction may have been missed, and no other thickness was tried."], "structure": {"cell": {"a": 5.475}, "sites": [["Sc", "4a", 0, 0, 0], ["As", "4b", 0.5, 0.5, 0.5]], "relaxed_in": "r²SCAN", "starting_structure": "a measured one from the Crystallography Open Database", "slab": {"atoms": 20, "thickness_A": 15.8, "surface_cell": {"a": 3.87, "b": 6.71, "gamma": 90.0}}}, "values": {"surface_energy_J_per_m2": 1.86, "work_function_eV": 2.35, "tensile_surface_stress_averaged_over_directions_N_per_m": -1.1, "outer_atoms_move_out_from_slab_middle_A": {"Sc": -0.5}}, "ground_state": {"method": "r²SCAN", "program": "dft", "energy_above_hull_meV_per_atom": 0, "magnetic_order": "none"}, "notes_on_the_results": {"notes": ["Another cut of this face gives 1.88 J/m²."]}, "run_times": {"this_property": ["The learned potential PET-OMat, first guess at the structure, which DFT may not use (2 atoms): 7 s on 4 vCPUs (Intel Xeon).", "The learned potential PET-OMat, screening and relaxations of candidate slabs, 3 runs (at most 112 atoms): from 22 s (1 face) to 32 s (7 faces) on 16 vCPUs (AMD EPYC), summing to 78 s.", "r²SCAN relaxation in a fixed cell (12 atoms, 100 k-points, cell with vacuum, 4 steps): 27 s on 4 vCPUs (Intel Xeon Platinum 8488C).", "r²SCAN relaxation in a fixed cell, 4 runs (cell with vacuum): from 19 s (20 atoms, 60 k-points, 4 steps) to 29 s (32 atoms, 35 k-points, 5 steps) on 16 vCPUs (AMD EPYC), summing to 92 s.", "r²SCAN single point, 5 runs (cell with vacuum): from 10 s (12 atoms, 196 k-points) to 28 s (32 atoms, 70 k-points) on 16 vCPUs, summing to 1.7 min.", "r²SCAN single point, 4 runs: from 23 s (2 atoms, 4,704 k-points) to 48 s (4 atoms, 2,380 k-points) on 4 vCPUs, summing to 2.3 min.", "Together these used 84 vCPU-minutes.", "These runs were for 5 cuts of its faces together."]}}